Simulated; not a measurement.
{"formula": "LaP3O9", "space_group": "Cc", "property": "lattice thermal conductivity", "of": {"temperature_K": 600}, "method": {"name": "the phonons' Boltzmann equation by relaxation times, with three-phonon and isotope scattering, and wave-like tunnelling between branches, on forces from r²SCAN", "program": "The DFT code and phono3py 4.13, with our own scripts for the force constants", "known_error": "In our tests near 300 K, some in PBEsol, crystals that were too anharmonic for this method or had imaginary modes came out at 0.3 to 4 times the measured value."}, "notes": ["The crystal is taken as perfectly ordered, and any mixing of its elements on one kind of site, as in a solid solution, would usually lower the conductivity, and greatly if their masses differ widely.", "An element's sites are numbered in the order in which the structure lists them.", "Wavevectors q are in the reciprocal axes of the conventional cell.", "The remaining notes are on the crystal's structure and ground state.", "The gap in r²SCAN is typically 20 to 30% too narrow, by our tests."], "caution": "Some of these results are doubtful; see the notes after them.", "structure": {"cell": {"a": 14.829, "b": 6.913, "c": 10.387, "beta": 127.85}, "sites": [["La", "4a", 0, 0.2304, 0], ["P", "4a", 0.1585, 0.4086, 0.8389], ["P", "4a", 0.2568, 0.0953, 0.7739], ["P", "4a", 0.339, 0.3943, 0.6543], ["O", "4a", 0.0865, 0.3095, 0.8738], ["O", "4a", 0.1014, 0.4971, 0.6753], ["O", "4a", 0.1375, 0.0297, 0.645], ["O", "4a", 0.2302, 0.4242, 0.4688], ["O", "4a", 0.258, 0.2649, 0.8799], ["O", "4a", 0.3055, 0.1943, 0.6891], ["O", "4a", 0.3426, 0.0503, 0.3896], ["O", "4a", 0.3483, 0.4498, 0.2611], ["O", "4a", 0.4408, 0.3606, 0.6605]], "relaxed_in": "r²SCAN", "starting_structure": "a guess, made by putting other elements into another crystal's structure, and relaxing or resizing it with learned potentials"}, "values": {"conductivity_W_per_m_K": null}, "ground_state": {"method": "r²SCAN", "program": "dft", "energy_above_hull_meV_per_atom": 28, "magnetic_order": "none"}, "notes_on_the_results": {"notes": ["The conductivity isn't settled, since the fitted force constants give imaginary phonons, among them one of 18i cm⁻¹ at the zone-boundary point q = (1, 0, 0) (in the Brillouin zone of Cc), with 57% of its kinetic energy on O (14% on O6 and 10% on O7), 30% on La and 14% on P, so the crystal may be unstable at 0 K in this method, though the error from the fit or the k-points can be as large in a soft mode.", "With the imaginary modes simply left out, phono3py gives 1.1 W/(m K) at 600 K, as a mean over directions, with principal values from 1.00 to 1.3. That is by relaxation times and tunnelling, and without four-phonon scattering. It may be far off, and counts as no value. In our test in DFT, five real crystals with modes of up to 110i cm⁻¹ came out at 0.3 to 1.9 times their measured conductivities.", "Its harmonic spectrum, by frozen waves, leaves it unsettled whether any mode is imaginary. The lowest came out at 9i cm⁻¹ at q = (1/3, 0, −1/2).", "The remaining notes are on the crystal's structure and ground state.", "The crystal lies 28 meV per atom above another structure of this formula, a measured one (COD 1530369) in space group C222_1."]}, "run_times": {"this_property": ["Drawing of randomly displaced supercells: 5 s on 4 vCPUs (AMD EPYC).", "r²SCAN single point, 134 runs: from 6 s (104 atoms, 2 k-points) to 51 s (130 atoms, 6 k-points) on 16 vCPUs, summing to 35 min.", "r²SCAN single point, 12 runs (78 atoms, 2 k-points): 22 to 29 s each on 4 vCPUs (Intel Xeon), summing to 5.0 min.", "r²SCAN DFPT permittivity and Born charges with their ground state (26 atoms, 24 k-points, further k-points of its own for the field's response): 20 s on 16 vCPUs (Intel Xeon).", "phono3py, harmonic phonons, after a fit of force constants to given forces (26 atoms, 210 q-points): 18 min on 16 vCPUs (Intel Xeon).", "phono3py, phonon Boltzmann transport by relaxation times with three-phonon scattering, after a fit of force constants to given forces (26 atoms, 210 q-points): 20 min on 16 vCPUs (Intel Xeon).", "Together these used 20 vCPU-hours."]}}